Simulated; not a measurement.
{"material": "amorphous Hf₂Ta₂O₉ on GaN", "family": "amorphous insulators on GaN and silicon carbide", "design": {"channel": "GaN", "host": "Hf", "guest": "Ta", "share": 0.5, "nitrogen": 0}, "what": "band alignment of amorphous Hf₂Ta₂O₉ on GaN(0001)", "method": "The line-up is the mean of 10 stacks in r²SCAN, and the insulator's edges are the median of 6 vibrating cells in dielectric-dependent PBE0. All were quenched with the learned potential PET-MAD. The channel's edges are HSE06's, with spin–orbit coupling. The code is our DFT code, but for the channel's lattice and spin–orbit shift and the permittivity, which are VASP's. The interfaces are abrupt, with no interlayer. A stack has a gap if r²SCAN gives it over 0.3 eV at its one k-point. The others are averaged in, and the barriers are unsound if they are the majority. The optical permittivity is from r²SCAN in VASP.", "check_against_measurements": {"summary": "Barriers for holes were compared with 18 photoemission values from three groups, mostly of simple oxides on GaN. A change of insulator within one group's values was 0.63 eV off, against 1.03 eV for predicting no change, but among the metal oxides alone it was hardly better than predicting no change. Barriers for electrons failed the same check (1.6 eV off, no better than no change), and oxynitrides, the interface's own dipole and the other properties are unchecked.", "properties": {"barrier for holes": {"bar": "missed, with an error in a change of 0.63 eV, where 0.5 was allowed and predicting no change gives 1.03", "least_change_taken_as_resolved": "0.65 eV"}}, "failed": {"barrier for electrons": "an error in a change of 1.63 eV, against a bar of 0.50 and 1.60 for predicting no change"}}, "known_limit": "Against 12 measured cases on GaN and SiC, ten of this method's conduction edges were within about 0.8 eV, as often high as low. MgO's was about 3 eV too low, and that of an oxide of Al and Ti 1.5 eV too high. So a change in the barrier for electrons between insulators was no better than predicting none.", "caveats": ["By our own rule, a cell is partly crystallised if its cations' strongest Bragg peak is over half a perfect crystal's. Glassy ones have 0.15 to 0.4 of it, and some lie between.", "The hybrid's gaps of these glasses can miss those of real films by about 2 eV either way. Silica's is 9.9 eV against a measured 8.9 (Afanas'ev and Stesmans, 2000), and MgO's barriers on GaN are 2.3 eV for holes and 0.1 for electrons, against a measured 1.2 and 2.8 (Supardan and colleagues, 2019)."], "against_photoemission": "This very pair wasn't compared. In the check's HfO₂ on GaN, the barrier for holes is 0.31 eV above the median of 2 series of measurements (whose values span 1.3 eV). In the check's Ta₂O₅ on GaN, the insulator's conduction edge over the channel's valence edge is 0.78 eV above one group's measured value, and the barrier for holes is 0.44 eV above one group's measured value. This design may miss by another amount.", "percent_of_stacks_with_a_gap": 100.0, "channel_gap_ev": 3.154, "values": {"electron_barrier_ev": 1.383, "hole_barrier_ev": 1.339, "insulator_gap_ev": 5.876, "density_g_cm3": 7.559, "optical_permittivity": 3.904}, "standard_errors_of_sampling": {"electron_barrier_ev": 0.1, "hole_barrier_ev": 0.07, "insulator_gap_ev": 0.09, "density_g_cm3": 0.153, "optical_permittivity": 0.084}, "partly_crystallised_but_counted_with_the_rest": {"stacks": "0 of 10", "cells_of_the_glass": "0 of 6"}, "definitions": "The barrier for holes is the channel's valence edge less the insulator's, and that for electrons is the insulator's conduction edge less the channel's. By our own rule, the glass's valence edge passes over one filled level for every 20 anions, which in oxides usually puts it 0.2 to 0.7 eV under the highest, and with nitrogen can put it further. Its conduction edge passes over up to as many empty levels that are spread over fewer than ten atoms.", "run_times": ["r²SCAN and HSE06 on the channel's crystal in our DFT code (4 atoms): 11 s on 16 vCPUs (Intel Xeon).", "melt, quench and vibrations of the glass with PET-MAD, 6 runs (104 atoms): 1,534 to 1,599 s each on 4 vCPUs (AMD EPYC).", "r²SCAN relaxation of the glass in our DFT code, 6 runs (104 atoms): 231 to 659 s each on 16 vCPUs (AMD EPYC, Intel Xeon).", "levels of the glass in our DFT code, once with HSE06 and twice with dielectric-dependent PBE0, 6 runs (104 atoms): 315 to 992 s each on 16 vCPUs (AMD EPYC, Intel Xeon).", "melt and quench of the insulator on the channel with PET-MAD, 10 runs (281 atoms): 698 to 1,864 s each on 16 vCPUs (AMD EPYC, Intel Xeon).", "r²SCAN relaxation of the stack in our DFT code, 10 runs (371 atoms): 415 to 706 s each on 16 vCPUs (AMD EPYC, Intel Xeon)."]}